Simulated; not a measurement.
{"formula": "YBO3", "space_group": "C2/c", "property": "elastic stiffness", "method": {"name": "r²SCAN, from the stresses under strains of about 1% with the atoms relaxed, at 0 K", "program": "dft", "known_error": "In our tests of r²SCAN on semiconductors and insulators without moments, the bulk modulus was typically 6% from the measured one (167 crystals), and the shear modulus 4%, mostly too high (57)."}, "notes": ["The constants are the independent ones, in Voigt's notation, with x along a and y in the plane of a and b.", "The first three moduli are a polycrystal's, as Hill's means of Reuss's and Voigt's bounds, and they give the sound speeds and the Debye temperature. The hydrostatic bulk modulus is a single crystal's, in the limit of zero pressure. The minimum conductivity is Cahill's estimate of what vibrations alone would carry in the same solid fully disordered, at high temperature, and isn't the crystal's.", "An elastically stable crystal can still have unstable vibrations.", "The remaining notes are on the crystal's structure and ground state.", "The gap in r²SCAN is typically 20 to 30% too narrow, by our tests."], "structure": {"cell": {"a": 11.325, "b": 6.55, "c": 9.562, "beta": 112.83}, "sites": [["Y", "4c", 0.25, 0.25, 0], ["Y", "8f", 0.0856, 0.2438, 0.4993], ["B", "4e", 0, 0.8235, 0.25], ["B", "8f", 0.1197, 0.4626, 0.2468], ["O", "4e", 0, 0.3662, 0.25], ["O", "8f", 0.0482, 0.0667, 0.8915], ["O", "8f", 0.1078, 0.309, 0.748], ["O", "8f", 0.1256, 0.4083, 0.1029], ["O", "8f", 0.2222, 0.4075, 0.388]], "relaxed_in": "r²SCAN", "starting_structure": "a calculated one from the Open Quantum Materials Database"}, "values": {"bulk_modulus_GPa": 176, "shear_modulus_GPa": 102, "young_modulus_GPa": 257, "poisson_ratio": 0.26, "elastically_stable": true, "elastic_constants_GPa": {"C11": 273, "C12": 98.5, "C13": 128, "C22": 271, "C23": 131, "C33": 342, "C44": 122, "C55": 125, "C66": 95.7, "C15": 1.1, "C25": -3.3, "C35": 7.9, "C46": 1.6}, "density_g_per_cm3": 4.5, "hydrostatic_bulk_modulus_GPa": 174, "bulk_modulus_bounds_GPa": [174, 178], "shear_modulus_bounds_GPa": [101, 104], "universal_anisotropy_index": 0.18, "bulk_over_shear_modulus": 1.72, "young_moduli_along_x_y_z_GPa": [214, 210, 250], "linear_compressibilities_along_x_y_z_per_TPa": [2.28, 2.28, 1.19], "longitudinal_sound_speed_km_per_s": 8.33, "transverse_sound_speed_km_per_s": 4.76, "mean_sound_speed_km_per_s": 5.29, "debye_temperature_K": 711, "minimum_lattice_thermal_conductivity_W_per_m_K": 2.0}, "measured": ["Measured: bulk modulus 164 GPa (monoclinic pseudo-vaterite, high-pressure powder XRD)."], "ground_state": {"method": "r²SCAN", "program": "dft", "energy_above_hull_meV_per_atom": 0, "magnetic_order": "none"}, "run_times": {"this_property": ["r²SCAN relaxation in a fixed cell for the elastic constants, 9 runs (30 atoms, 63 k-points): from 5 s (1 step) to 51 s (5 steps) on 16 vCPUs, summing to 3.8 min."]}}